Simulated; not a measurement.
{"formula": "BaGa2Se4", "space_group": "Cccm", "property": "surface energy and band edges", "of": {"face": "(0 1 0)", "termination": "half a plane of Ba, with Se at 0.98 Å beneath it as cut"}, "method": {"name": "r²SCAN+rVV10 on a slab, with HSE06 for the band edges that are marked so", "program": "dft", "known_error": "In our tests on ten faces, ionisation energies were on average 0.4 eV off in HSE06 and 0.8 in r²SCAN, and up to 1.1 and 1.7 too low (MgO), and seven faces' affinities 0.3 and 0.4 eV off on average, and up to 0.9 and 1.2; the surface energy is untested."}, "notes": ["The cut leaves half of one plane on each side, and a face that ends in a whole plane can have very different values.", "The cut breaks 11.3 Ba–Se (3.36 to 3.37 Å) bonds per nm², for the two new faces together.", "The slab is bare and stoichiometric. A learned potential (PET-OMat) chose its cut and starting positions, from which r²SCAN+rVV10 relaxed it, with its middle held. A reconstruction may have been missed.", "The remaining notes are on the crystal's structure and ground state.", "The gap in r²SCAN+rVV10 is typically 20 to 30% too narrow, by our tests."], "structure": {"cell": {"a": 6.269, "b": 11.285, "c": 11.334}, "sites": [["Ba", "4a", 0, 0, 0.25], ["Ga", "8l", 0.0007, 0.2573, 0], ["Se", "8k", 0.25, 0.25, 0.163], ["Se", "8l", 0.2405, 0.9131, 0]], "relaxed_in": "r²SCAN+rVV10", "starting_structure": "a calculated one from the Materials Project", "slab": {"atoms": 84, "thickness_A": 16.9, "surface_cell": {"a": 11.33, "b": 12.54, "gamma": 90.0}}}, "values": {"surface_energy_J_per_m2": 0.53, "ionisation_energy_eV": 4.19, "electron_affinity_eV": 1.99, "ionisation_energy_hse06_eV": 4.49, "electron_affinity_hse06_eV": 1.68, "gap_at_face_eV": 2.21, "tensile_surface_stress_averaged_over_directions_N_per_m": -0.1, "outer_atoms_move_out_from_slab_middle_A": {"Ba": -0.51}}, "ground_state": {"method": "r²SCAN+rVV10", "program": "dft", "energy_above_hull_meV_per_atom": 0, "magnetic_order": "none"}, "run_times": {"this_property": ["The learned potential PET-OMat, first guess at the structure, which DFT may not use (14 atoms): 8 s on 4 vCPUs (AMD EPYC).", "The learned potential PET-OMat, screening and relaxations of candidate slabs, 3 runs (at most 128 atoms): from 40 s (1 face) to 5.5 min (12 faces) on 16 vCPUs (AMD EPYC), summing to 7.4 min.", "r²SCAN+rVV10 relaxation in a fixed cell (42 atoms, 6 k-points, cell with vacuum, 4 steps): 80 s on 4 vCPUs (Intel Xeon 6975P-C).", "r²SCAN+rVV10 relaxation in a fixed cell (56 atoms, 4 k-points, cell with vacuum, 5 steps): 6 s on one H100 GPU.", "r²SCAN+rVV10 single point, 4 runs: from 24 s (14 atoms, 56 k-points) to 74 s (42 atoms, 8 k-points, cell with vacuum) on 4 vCPUs, summing to 3.5 min.", "r²SCAN+rVV10 relaxation in a fixed cell, 4 runs (cell with vacuum): from 22 s (28 atoms, 6 k-points, 5 steps) to 82 s (84 atoms, 4 k-points, 5 steps) on 16 vCPUs (AMD EPYC), summing to 4.0 min.", "r²SCAN+rVV10 single point, 6 runs: from 13 s (28 atoms, 24 k-points) to 77 s (70 atoms, 8 k-points, cell with vacuum) on 16 vCPUs (AMD EPYC), summing to 3.8 min.", "r²SCAN+rVV10 single point, 2 runs (cell with vacuum): 29 s (28 atoms, 4 k-points) and 35 s (42 atoms, 2 k-points) on 4 vCPUs (AMD EPYC).", "r²SCAN+rVV10 single point with band energies, 3 runs (cell with vacuum): from 95 s (56 atoms, 8 k-points, bands at 14 k-points) to 3.0 min (84 atoms, 4 k-points, bands at 12 k-points) on 16 vCPUs (AMD EPYC), summing to 7.1 min.", "r²SCAN+rVV10 single point with band energies, 2 runs (14 atoms, 24 k-points, bands at 1 k-point): 11 to 15 s each on 4 vCPUs (AMD EPYC).", "HSE06 single point with band energies (14 atoms, 24 k-points, bands at 2 k-points): 25 s on 16 vCPUs (AMD EPYC).", "HSE06 single point, 3 runs (cell with vacuum): from 49 s (28 atoms, 4 k-points) to 2.3 min (56 atoms, 2 k-points) on 16 vCPUs (AMD EPYC), summing to 4.3 min.", "Together these used 7.6 vCPU-hours and 6 s of an H100.", "These runs were for 3 cuts of its faces together."]}}